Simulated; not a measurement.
{"formula": "Y2GeAt2", "space_group": "R-3m", "property": "refractive index and optical absorption", "method": {"name": "r²SCAN with spin–orbit coupling, by independent particles, with the shift that would give HSE06's gap without the coupling, and without excitons, local fields or phonons", "program": "dft", "known_error": "In our tests it missed 15 measured gaps of compounds of Tl, Pb or Bi by 0.4 eV on average, mostly too low, and eight refractive indices were 4% too high."}, "notes": ["Each transition is smeared by 0.1 eV, which limits how well an onset is placed.", "Local fields would lower the index and the absorption most for light polarised perpendicular to its layers. In our tests on four layered semiconductors, that index less the one within the layers was 0.2 to 0.6 too high, so a large birefringence may be half the real one, and a small one many times too small or of the wrong sign.", "The remaining notes are on the crystal's structure and ground state.", "Nearly all the compounds of At from which the hull is built are copies of like elements' compounds, so a missing competing phase is likelier than usual.", "Spin–orbit coupling, left out unless a result names it, is strong in At. In our r²SCAN tests it raised four astatides' formation energies by 0.2 eV per At atom, lowered KAtF₄'s by as much, and narrowed the astatides' gaps by up to 0.9 eV.", "With spin–orbit coupling a gap in r²SCAN+rVV10 is usually too narrow, so it needn't be nearer the real one than the gap without."], "caution": "The crystal's structure or ground state is in some doubt; see the notes after the results.", "structure": {"cell": {"a": 4.255, "c": 32.392}, "sites": [["Y", "6c", 0, 0, 0.3807], ["Ge", "3a", 0, 0, 0], ["At", "6c", 0, 0, 0.2207]], "relaxed_in": "r²SCAN+rVV10", "starting_structure": "a guess, made by putting other elements into another crystal's structure, with its cell estimated from like compounds, by learned potentials and a fit to DFT's volumes"}, "values": {"refractive_index_at_long_wavelengths": 3.35, "electronic_permittivity": 11.2, "refractive_index_at_589_nm": 2.58, "refractive_index_at_589_nm_by_polarisation": {"across c": 2.1, "along c": 3.48}, "birefringence_at_long_wavelengths": 0.607, "birefringence_at_589_nm": 1.382, "abbe_number": null, "onset_of_direct_absorption_at_1_per_μm_eV": 1.0, "onset_above_band_gap_eV": 0.82, "onset_of_direct_absorption_at_10_per_μm_eV": 1.07, "direct_absorption_at_589_nm_per_μm": 23, "efficiency_of_an_ideal_solar_cell_0.5_μm_thick_by_direct_absorption_percent": 0.6}, "ground_state": {"method": "r²SCAN+rVV10", "program": "dft", "energy_above_hull_meV_per_atom": 0, "magnetic_order": "none"}, "notes_on_the_results": {"notes": ["Every transition is moved up by 0.23 eV, which without the coupling would make the least direct gap 1.05 eV, as in HSE06. The coupling narrows r²SCAN's least direct gap by 0.05 eV, to 0.78 eV, which the shift makes 1.00 eV. It narrows r²SCAN's band gap by 0.38 eV, and the same change turns the 0.56 eV in HSE06 into 0.18 eV.", "Some polarisation reaches 1 per μm at 1.00 eV, and at 1.43 eV all of them do, a spread of 0.43 eV. By axis, it is first reached at 1.00 eV across c and 1.43 eV along c.", "Up to 8 eV, the mean ε₂, smoothed by 0.1 eV, has 5 peaks, of which the lowest in energy and the most prominent are 9.6 at 1.2 eV, 8.6 at 1.8 eV, 8.0 at 4.4 eV and 8.8 at 5.3 eV.", "Light of 589 nm lies above the direct gap, so the index there is the real part of a complex one, which we haven't tested and which can change fast with the wavelength. The mean index doesn't rise from 656 nm to 486, where it is 2.79 and 2.48, so it has no Abbe number.", "Sunlight (AM1.5G) offers 69.0 mA/cm² above the band gap of 0.18 eV, of which a film 500 nm thick on a mirror, with no reflection at its front, absorbs 48.0 by direct transitions. With only the radiative loss of a perfect absorber with that gap, a film's efficiency would be 0.6%. With so indirect a gap a real film also absorbs with a phonon's help, as silicon does, and could be far more efficient.", "Without the coupling, by the same functional and shift, absorption would reach 1 per μm at 1.05 eV, which is 0.49 eV above its band gap of 0.56 eV; the spread between polarisations would be 0.44 eV; at 589 nm the absorption would be 34 per μm and the index 2.73; a film's efficiency would be 12.0%.", "The remaining notes are on the crystal's structure and ground state.", "In r²SCAN+rVV10, a gap as narrow as this crystal's is often half the real one, or less.", "Spin–orbit coupling takes the ground state's density of states at the Fermi level from 0.00 to 0.03 per eV per atom."]}, "run_times": {"this_property": ["r²SCAN single point, 2 runs (5 atoms): 5 s (64 k-points) and 14 s (338 k-points) on 4 vCPUs (Intel Xeon).", "r²SCAN single point with band energies, 2 runs (5 atoms, 169 k-points): 9 s (bands at 8 k-points) and 17 s (bands at 89 k-points) on 4 vCPUs (Intel Xeon).", "HSE06 single point with band energies (5 atoms, 100 k-points, bands at 2 k-points): 61 s on 16 vCPUs (Intel Xeon).", "r²SCAN+SOC single point with band energies (5 atoms, 100 k-points, with a search for the band edges over many further k-points): 80 s on 16 vCPUs (Intel Xeon).", "r²SCAN+SOC ground state and band symmetries (5 atoms, 6×6×6 k-mesh): 16 s on 16 vCPUs (AMD EPYC).", "r²SCAN+SOC single point with independent-particle optics (5 atoms, 169 k-points, 10,816-point k-mesh for the optics, 80 empty bands): 27 min on 32 vCPUs (Intel Xeon).", "r²SCAN single point with independent-particle optics (5 atoms, 169 k-points, 10,816-point k-mesh for the optics, 40 empty bands): 2.6 min on 16 vCPUs (Intel Xeon).", "r²SCAN single point with independent-particle optics (5 atoms, 242 k-points, 40 empty bands, k·p interpolation between the k-points): 7.8 min on 4 vCPUs (Intel Xeon).", "Together these used 16 vCPU-hours."]}}